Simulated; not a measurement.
{"formula": "YAu3Zn3", "space_group": "R-3", "property": "plasma frequency and Fermi velocity", "method": {"name": "r²SCAN", "program": "The DFT code and BoltzTraP2 26.3.1", "known_error": "In our tests on 28 metals, its plasma frequencies missed the measured ones by 13% in the median and were mostly too high, most of all in the magnets Fe and FeSn, at 1.7 and 2.6 times the measured."}, "notes": ["BoltzTraP2 interpolated the bands from 2940 irreducible k-points. The sums over the Fermi surface are at 300 K, without spin–orbit coupling. The plasma frequency is Drude's, unscreened. All electrons are taken to have one mean free path λ, which isn't calculated. Correlations that make electrons heavier are left out."], "values": {"plasma_frequency_eV": 3.53, "rms_fermi_velocity_1e5_m_per_s": 5.82, "resistivity_times_mean_free_path_1e-16_ohm_m2": 24.6, "lowest_plasma_frequency_eV": 3.48, "highest_plasma_frequency_eV": 3.62, "resistivity_times_mean_free_path_along_best_axis_1e-16_ohm_m2": 22.1, "resistivity_times_mean_free_path_along_worst_axis_1e-16_ohm_m2": 26.1}, "structure": {"cell": {"a": 6.94, "c": 18.625}, "sites": [["Y", "6c", 0, 0, 0.1616], ["Au", "18f", 0.0036, 0.243, 0.5691], ["Zn", "18f", 0.0196, 0.4176, 0.374]], "relaxed_in": "r²SCAN", "starting_structure": "a calculated one from the Alexandria database"}, "ground_state": {"method": "r²SCAN", "program": "dft", "energy_above_hull_meV_per_atom": 74, "magnetic_order": "none"}, "notes_on_the_results": {"notes": ["The plasma frequency is 3.48 eV in the ab plane and 3.62 along c, with a root mean square of 3.53. On their own k-mesh, these sums have 0.26 states per eV and atom at the Fermi level.", "The resistivity times λ is 26.1 × 10⁻¹⁶ Ω m² in the ab plane and 22.1 along c, with a harmonic mean of 24.6."]}, "run_times": {"this_property": ["r²SCAN single point with band energies, 12 runs (14 atoms, 6×6×6 k-mesh): from 10 s (bands at 56 k-points) to 76 s (bands at 980 k-points) on 16 vCPUs, summing to 8.3 min.", "BoltzTraP2, band interpolation and Boltzmann transport, 5 runs (14 atoms, 5 bands): from 3 s (56 irreducible k-points) to 45 s (2,940 irreducible k-points) on 4 vCPUs (AMD EPYC), summing to 64 s.", "Together these used 2.3 vCPU-hours."]}}